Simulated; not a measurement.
{"formula": "Rb3SnBr7", "space_group": "Cm", "property": "relaxed structure and formation energy", "method": {"name": "r²SCAN+rVV10", "program": "dft"}, "notes": ["The values with spin–orbit coupling rest on a further run, with no atom moved. All the others leave it out.", "The hull is built from a list of measured and predicted phases of these elements, in the same method. Most of those were relaxed by a learned potential and then loosely by DFT, which in a few left the potential's cell as it was.", "A label such as Rb1 counts that element's sites, in the structure's order.", "The formation energy is relative to bcc Rb, grey Sn and solid Br₂.", "Our list of phases has no other structure of this formula, so none was compared.", "The gap of a halide in r²SCAN+rVV10 is typically 25 to 35% too narrow, by our tests."], "caution": "Some of these results are doubtful; see the notes after them.", "structure": {"cell": {"a": 9.538, "b": 10.117, "c": 8.929, "beta": 107.88}, "sites": [["Rb", "2a", 0, 0, 0], ["Rb", "4b", 0.0574, 0.2666, 0.5454], ["Sn", "2a", 0.4835, 0, 0.0587], ["Br", "2a", 0.3488, 0, 0.2863], ["Br", "2a", 0.6158, 0, 0.8407], ["Br", "2a", 0.8677, 0, 0.6063], ["Br", "4b", 0.1572, 0.3136, 0.2112], ["Br", "4b", 0.3025, 0.1809, 0.9015]], "relaxed_in": "r²SCAN+rVV10", "before_relaxation": {"source": "a calculated one from the Alexandria database", "space_group": "Cm", "cell": {"a": 10.238, "b": 10.763, "c": 8.555, "beta": 104.26}, "sites": [["Rb", "2a", 0, 0, 0], ["Rb", "4b", 0.0205, 0.2767, 0.5506], ["Sn", "2a", 0.4839, 0, 0.0407], ["Br", "2a", 0.3334, 0, 0.2614], ["Br", "2a", 0.6429, 0, 0.8371], ["Br", "2a", 0.9016, 0, 0.5972], ["Br", "4b", 0.1343, 0.3199, 0.2043], ["Br", "4b", 0.3279, 0.1734, 0.866]]}}, "values": {"formation_energy_eV_per_atom": -1.419, "energy_above_hull_meV_per_atom": 87, "cohesive_energy_eV_per_atom": 2.9, "band_gap_eV": 1.96, "gap_is_direct": true, "least_direct_gap_eV": 1.96, "density_g_per_cm3": 3.78, "volume_Å3_per_atom": 37.27, "magnetic_order": "none", "formation_energy_with_spin_orbit_eV_per_atom": -1.416, "band_gap_with_spin_orbit_eV": 1.89, "least_direct_gap_with_spin_orbit_eV": 1.89, "dimensions_of_bonding": 3, "is_polar": true, "nearest_neighbours_Å": {"Sn–Br": 2.6, "Rb–Br": 3.35}, "neighbours": {"Rb1": "9 Br at 3.35 to 3.76 Å", "Rb2": "7 Br (6 at 3.38 to 3.69 and 1 at 4.14 Å) [1 more Br at 4.59 Å]", "Sn": "6 Br at 2.60 to 2.72 Å [SnBr₆ octahedron]", "Br1, Br2 and Br5": "1 Sn at 2.61 to 2.72 Å and 3 Rb at 3.43 to 3.74 Å", "Br3": "5 Rb (1 at 3.35, 2 at 3.38 and 2 at 3.69 Å)", "Br4": "1 Sn at 2.60 Å and 3 Rb (1 at 3.43, 1 at 3.76 and 1 at 4.14 Å)"}, "lowest_mixture_of_other_formulas": [{"formula": "Rb2SnBr6", "space_group": "Fm-3m", "share_of_atoms": 0.818, "formation_energy_eV_per_atom": -1.399, "structure_is_from": "the Materials Project"}, {"formula": "RbBr", "space_group": "Pm-3m", "share_of_atoms": 0.182, "formation_energy_eV_per_atom": -1.985, "structure_is_from": "the Materials Project"}], "energy_above_that_mixture_meV_per_atom": 87}, "notes_on_the_results": {"notes": ["DFT reaches this structure both by itself and after a learned potential has taken the relaxation's first steps. No distortion of lower symmetry was looked for, except any that an order of spins or orbitals brings, so the crystal may be unstable against one.", "The crystal's relaxation moved far from the starting structure.", "The RbBr in the mixture lies 3 meV per atom below its usual form, which is in space group Fm-3m (COD 9009737).", "No moments survive from a start with parallel spins.", "The band gap is direct, at Γ."], "on_the_method": {"known_error": "On compounds with a large volume per atom in our tests, it missed measured formation enthalpies by 0.06 eV per atom and volumes by 1.7% on average. Its competing phases and elements may have used any of our builds. Put on one zero, their energies agreed within 0.13 meV per atom in nine of ten, but about one magnetic run in fifty ended in another state."}}, "run_times": {"relaxation_and_ground_state": ["The learned potential PET-MAD, first guess at the structure, which DFT may not use (11 atoms): 19 s on 4 vCPUs (AMD EPYC).", "r²SCAN+rVV10 single point, 3 runs (11 atoms): from 14 s (18 k-points) to 26 s (24 k-points, spin-polarised) on 4 vCPUs (Intel Xeon), summing to 63 s.", "r²SCAN+rVV10 relaxation, 4 runs (11 atoms): from 6 s (18 k-points, 2 steps) to 17 s (24 k-points, 9 steps) on 16 vCPUs (Intel Xeon), summing to 44 s.", "r²SCAN+rVV10 single point with band energies (11 atoms, 30 k-points, bands at 44 k-points): 13 s on 16 vCPUs (Intel Xeon).", "r²SCAN+rVV10 single point with band energies (11 atoms, 30 k-points, bands at 16 k-points): 24 s on 4 vCPUs (Intel Xeon).", "r²SCAN+rVV10+SOC single point with band energies (11 atoms, 18 k-points, bands at 12 k-points): 25 s on 16 vCPUs (Intel Xeon).", "Together these used 29 vCPU-minutes."]}}